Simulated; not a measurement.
{"formula": "Sc3Ir2Ga9", "space_group": "Immm", "property": "Bader charges", "method": {"name": "r²SCAN, with Bader's analysis of the density", "program": "our DFT code", "known_error": "In our tests on over 100 crystals, our DFT code's and VASP's mean charges of an element differed by 0.01 e in the median, and by about 0.3 e at most, in perchlorates, where our DFT code's match a calculation with all the electrons."}, "notes": ["Sites are numbered by element in the order of the structure's list, and are given only where an element's atoms differ by 0.05 e or more.", "A Bader charge is not an oxidation state: in a salt it's usually smaller, and in an alloy it also counts how the atoms share the space.", "Our own script averages the atoms' charges, and gives any maximum of the density on a bond between two like atoms of a non-metal or metalloid to those atoms.", "Electrons between the atoms, as in an electride, count as an atom's unless the density has a maximum there.", "The values leave out spin–orbit coupling."], "structure": {"cell": {"a": 4.145, "b": 9.336, "c": 11.878}, "sites": [["Sc", "2a", 0, 0, 0], ["Sc", "4i", 0, 0, 0.2944], ["Ir", "4h", 0, 0.1684, 0.5], ["Ga", "2d", 0.5, 0, 0.5], ["Ga", "8l", 0, 0.2846, 0.1382], ["Ga", "8l", 0, 0.3676, 0.3496]], "relaxed_in": "r²SCAN", "starting_structure": "a calculated one from the Alexandria database"}, "values": {"mean_charges_e": {"Sc": 1.53, "Ir": -1.38, "Ga": -0.2}, "charges_of_unlike_sites_e": {"Sc1": 1.49, "Sc2": 1.55, "Ga1": 0.42, "Ga2": -0.14, "Ga3": -0.42}, "mean_basin_volumes_Å3": {"Sc": 11.8, "Ir": 21.8, "Ga": 16.8}}, "ground_state": {"method": "r²SCAN", "program": "our DFT code", "energy_above_hull_meV_per_atom": 51, "magnetic_order": "none"}, "run_times": {"this_property": ["Our DFT code, r²SCAN single point with Bader charges (14 atoms, 432 k-points): 10 s on 16 vCPUs (AMD EPYC)."]}}